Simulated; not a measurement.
{"formula": "LaUBe26", "space_group": "F432", "property": "magnetic ground state among collinear orders", "method": {"name": "r²SCAN", "program": "dft", "known_error": "On compounds of Ce, Yb and the actinides in our tests, it told rightly whether a magnet has a net moment or is an antiferromagnet in 29 of 41, and gave moments to 30 of 43 that have no magnetic order. Its competing phases and elements may have used any of our builds. Put on one zero, their energies agreed within 0.13 meV per atom in nine of ten, but about one magnetic run in fifty ended in another state."}, "notes": ["The moments are spins alone, and a site's is that within a sphere whose radius is about 0.4 of its atom's shortest bond.", "The values with spin–orbit coupling rest on a further run, with no atom moved and the spins started along c. All the others leave it out. A small change in an actinide's spin doesn't show that the coupling matters little.", "The polarisation is averaged over about 0.1 eV.", "A partly filled 5f shell has several states in r²SCAN, and a calculation can end in one that is up to 0.1 eV per atom above the lowest, with another gap and another ranking of the magnetic orders. In our tests, r²SCAN's volumes for metals with moments on uranium ran from 4% too small to 7% too large.", "The moments on uranium are the spins alone, without the orbital moment, which opposes the spin and is usually as large or larger. The real moments on uranium, and their order, may be quite different, and in many such metals they vanish.", "DFT can miss strong correlation in the 5f bands of uranium, so the real states at the Fermi level may be quite different.", "r²SCAN can give a metal moments that are too large, or that the real one lacks, and can choose the wrong order."], "caution": "Some of these results are doubtful; see the notes after them.", "values": {"magnetic_order": "ferromagnetic", "kind_of_order_is_decided_in_this_method": true, "net_moment_μB_per_formula_unit": 2.69, "magnetisation_T": 0.11, "site_moments_μB": {"U": 2.23}, "spin_polarisation_at_fermi_level_percent": 1, "with_spin_orbit": {"sizes_of_spin_moments_μB": {"U": 2.04}, "net_spin_moment_μB_per_formula_unit": 2.48}, "without_it_on_the_same_k_points": {"sizes_of_spin_moments_μB": {"U": 2.22}, "net_spin_moment_μB_per_formula_unit": 2.67}, "list_of_orders": [{"order": "spins opposed in half of the U–U pairs at 7.29 Å", "energy_meV_per_magnetic_atom": -6.4}, {"order": "parallel spins", "energy_meV_per_magnetic_atom": 0}, {"order": "spins opposed in 2/3 of the U–U pairs at 7.29 Å", "energy_meV_per_magnetic_atom": 7.0}, {"order": "no moments", "energy_meV_per_magnetic_atom": 942}]}, "structure": {"cell": {"a": 10.315}, "sites": [["La", "4a", 0, 0, 0], ["U", "4b", 0.5, 0.5, 0.5], ["Be", "8c", 0.25, 0.25, 0.25], ["Be", "96j", 0.0742, 0.1367, 0.7476]], "relaxed_in": "r²SCAN", "starting_structure": "a guess, made by putting other elements into another crystal's structure, and relaxing or resizing it with learned potentials"}, "ground_state": {"method": "r²SCAN", "program": "dft", "energy_above_hull_meV_per_atom": 0}, "notes_on_the_results": {"notes": ["By their coarse meshes of k-points, the list's energies can be several meV off.", "This is the lowest state found from four collinear starts. The list's distances and energies, per U, are from rougher runs with fewer k-points, on the structure relaxed from parallel spins. With the full k-points, and relaxed only where that promised a gain, the best other state lies 7.7 meV per U higher."]}}